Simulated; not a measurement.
{"formula": "BaSrAsCl", "space_group": "R3m", "property": "relaxed structure and formation energy", "method": {"name": "r²SCAN+rVV10", "program": "dft"}, "notes": ["A learned potential took the relaxation's first steps, and DFT finished it. No distortion of lower symmetry was looked for, except any that an order of spins or orbitals brings, so the crystal may be unstable against one.", "The hull is built from a list of measured and predicted phases of these elements, in the same method. Most of those were relaxed by a learned potential and then loosely by DFT, which in a few left the potential's cell as it was.", "The formation energy is relative to bcc Ba, fcc Sr (ferromagnetic in r²SCAN+rVV10, unlike the real metal; the moments lower that metal by about 8 meV per Sr atom), grey As and Cl₂ molecules.", "Our list of phases has no other structure of this formula, so none was compared.", "The gap in r²SCAN+rVV10 is typically 20 to 30% too narrow, by our tests."], "values": {"formation_energy_eV_per_atom": -2.004, "energy_above_hull_meV_per_atom": 20, "cohesive_energy_eV_per_atom": 4.14, "band_gap_eV": 1.42, "gap_is_direct": false, "least_direct_gap_eV": 1.49, "density_g_per_cm3": 4.19, "volume_Å3_per_atom": 33.24, "magnetic_order": "none", "dimensions_of_bonding": 3, "is_polar": true, "nearest_neighbours_Å": {"Sr–As": 3.08, "Ba–As": 3.19, "Sr–Cl": 3.25}, "neighbours": {"Ba": "3 As at 3.19 Å and 3 Cl at 3.36 Å [BaAs₃Cl₃ octahedron]", "Sr": "3 As at 3.08 Å and 3 Cl at 3.25 Å [SrAs₃Cl₃ octahedron, angles 86 to 97°]", "As": "3 Sr at 3.08 Å and 3 Ba at 3.19 Å", "Cl": "3 Sr at 3.25 Å and 3 Ba at 3.36 Å"}, "lowest_mixture_of_other_formulas": [{"formula": "Ba2AsCl", "space_group": "R-3m", "share_of_atoms": 0.5, "formation_energy_eV_per_atom": -2.033, "structure_is_by_analogy": true}, {"formula": "Sr2AsCl", "space_group": "I4_1/amd", "share_of_atoms": 0.5, "formation_energy_eV_per_atom": -2.015, "structure_is_from": "our own calculations"}], "energy_above_that_mixture_meV_per_atom": 20}, "structure": {"cell": {"a": 4.606, "c": 21.706}, "sites": [["Ba", "3a", 0, 0, 0], ["Sr", "3a", 0, 0, 0.4857], ["As", "3a", 0, 0, 0.7477], ["Cl", "3a", 0, 0, 0.2388]], "relaxed_in": "r²SCAN+rVV10", "before_relaxation": {"source": "a calculated one from the Open Quantum Materials Database", "space_group": "R3m", "cell": {"a": 4.633, "c": 22.219}, "sites": [["Ba", "3a", 0, 0, 0], ["Sr", "3a", 0, 0, 0.4842], ["As", "3a", 0, 0, 0.747], ["Cl", "3a", 0, 0, 0.2381]]}}, "notes_on_the_results": {"notes": ["Through its 3 As and 3 Cl, Ba shares edges with 6 Ba and 6 Sr, and corners with 6 Sr. Through its 3 As and 3 Cl, Sr shares edges with 6 Ba and 6 Sr, and corners with 6 Ba.", "No moments survive from a start with parallel spins.", "The band gap is indirect, from Γ to the zone-boundary point k = (0, 0.5, 1). The least direct gap lies at the zone-boundary point k = (0, 0.5, 1). Here k is in the reciprocal axes of the conventional cell."], "on_the_method": {"known_error": "On compounds with a large volume per atom in our tests, it missed measured formation enthalpies by 0.06 eV per atom and volumes by 1.7% on average. Its competing phases and elements may have used any of our builds. Put on one zero, their energies agreed within 0.13 meV per atom in nine of ten, but about one magnetic run in fifty ended in another state."}}, "run_times": {"relaxation_and_ground_state": ["The learned potential PET-MAD, first guess at the structure, which DFT may not use (4 atoms): 12 s on 4 vCPUs (AMD EPYC).", "r²SCAN+rVV10 single point, 2 runs (4 atoms): 4 s (64 k-points, spin-polarised) and 9 s (320 k-points) on 4 vCPUs.", "r²SCAN+rVV10 relaxation (4 atoms, 64 k-points, 7 steps): 5 s on 4 vCPUs (AMD EPYC).", "r²SCAN+rVV10 single point with band energies, 2 runs (4 atoms, 108 k-points): 5 s (bands at 68 k-points) and 7 s (bands at 8 k-points) on 4 vCPUs.", "Together these used 2.8 vCPU-minutes."]}}